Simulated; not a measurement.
{"property": "XPS core-level shifts at a defect", "host": "β-Si₃N₄", "formula": "Si3N4", "space_group": "P6_3/m", "defect": "an interstitial N", "symbol": "N_i(-3)", "charge": -3, "series": ["Core-level shifts of the host's atoms around native defects in β-Si₃N₄"], "method": "Every value is calculated by DFT, and not measured, in the plane-wave PAW program VASP 6.6.1. The cell has 168 sites, on a lattice from r²SCAN in our DFT code, with one mean-value k-point, a cutoff of 410 eV and the PAW files N and Si_GW. The start is the lowest state of this charge in an earlier search of many sites, shapes and spins, in r²SCAN and HSE06. Its relaxation is in the meta-GGA r²SCAN, as a closed shell. That state's bonds, charges and core levels are used to choose at most three atoms, within 5.5 Å of the defect. On that structure, r²SCAN, the screened hybrid HSE06 and the GGA PBEsol give each one's binding energy as the difference of two total energies (ΔSCF), without and with a whole core hole. Its electron leaves the cell, the valence electrons relax, and the atoms and the other core electrons are held. The hole has no spin, and there is no spin–orbit coupling. Such an energy holds a constant of the PAW file, so only its shift is given, from a reference in the same supercell. Our own code aligns each cell with the perfect one by its far atoms' core levels, and takes out the potential of a charged defect's images, as Kumagai and Oba's point charges (Phys. Rev. B 89, 195205) in the crystal's calculated static permittivity. Bader charges are from critic2, with the smooth valence density summed in the whole density's basins, so they can differ from all-electron ones. The warm-ups start from neutral atoms' density, which in a charged cell draws a harmless warning from VASP's mixer (BRMIX).", "definitions": "A positive shift is to a higher binding energy. It's that between two peaks of one sample, with one Fermi level, in the limit of few defects. A defect that moves the Fermi level also moves all the peaks together, which isn't counted. A charged defect's own potential is counted, with no screening by free carriers or by a nearby defect of the other sign. The initial-state part is from the Kohn–Sham core level in the ground state, and the screening part is the rest, which is negative where the electrons screen the hole better than at the reference. The final state is the one that an SCF with a closed shell reached, and there are no satellites, widths or intensities. Few atoms lie beside a dilute defect, so a shift doesn't show that its peak could be seen. A small v is a vacancy.", "lab_check": "This method missed its lab check, whose mark was a mean miss of 25%. On 36 shifts of a host's atom with one or two known bonds changed, r²SCAN's mean miss was 0.63 eV, or 56% of the measured shifts' mean size (59% in HSE06 and 52% in PBEsol). Of the 34 that were measured at 0.3 eV or more, it gave 33 the right sign and 1 almost no shift, but it gave the smaller shift of Si–H in silicon the wrong sign. All are lines of O, C, Si, Ge or As, so no metal's line was checked, and none was measured at a lone defect in a bulk crystal. They are of the same bond at a surface, at an interface or in a film, where its strain, screening and charge differ. Our shift was too large in 13 of the 14 where our defect was charged (mostly O–H), and too small in 15 of the 22 where it was neutral. On 6 shifts between two forms of a guest, mostly in heavily doped or implanted samples, r²SCAN's mean miss was 2.55 eV (89%), with every sign right. Most of that miss is from two shifts in SiO₂ between forms of opposite charge, which it made about 2.5 times too large.", "known_error": "In our tests in r²SCAN, a cell about twice as large moved 35 shifts at 16 charged defects by a mean 0.02 eV (1.5% of their mean size) and at most 0.08, and 12 shifts at 6 neutral ones by a mean 0.04 eV (6%) and at most 0.15, at a deep defect in silicon. A cutoff of 600 eV with harder PAW files for the light elements moved 20 shifts by a mean 0.01 eV (0.7%). Like atoms' core levels in the perfect cells differ by up to 0.04 eV, and mostly by under 0.01, so a shift of under 0.1 eV means little. Searching 47 defects again, with three times the random moves, found a state that was over 0.1 eV lower at 5 of their 154 stable charges (3%), all in oxides.", "notes": ["In our tests on a few gas molecules, the frozen core of this PAW file for Si made Si 2p shifts about 10% larger than all-electron ΔSCF's in PySCF with bonds to F or Cl, and about 20% with bonds to O."], "lines": [{"line": "N 1s", "atom": "N1", "which": "part of the defect itself, on no site of N's own or sharing one", "neighbours_in_r²SCAN": "3 Si at 1.74 Å", "Bader_charge_in_r²SCAN_e": -2.31, "against": "the mean line of N's sites in the perfect crystal", "shift_eV": {"r²SCAN": -2.64, "HSE06": -2.65, "PBEsol": -2.56}, "agreement_between_methods": "The three methods agree on the sign. They span 0.09 eV, or 3% of their mean size.", "parts_in_r²SCAN_eV": {"initial_state": -2.59, "screening": -0.05}, "alignment_and_images_included_in_r²SCAN_eV": -1.17, "reference_sites_in_r²SCAN": [{"share": 0.75, "neighbours": "3 Si at 1.73 to 1.74 Å", "Bader_charge_e": -2.31, "shift_from_the_mean_eV": 0.1}, {"share": 0.25, "neighbours": "3 Si at 1.73 Å", "Bader_charge_e": -2.31, "shift_from_the_mean_eV": -0.3}]}, {"line": "N 1s", "atom": "N18", "which": "of the N at and around the defect, the one with the largest initial-state shift, which is on or near a site of its own, 4.4 Å from the nearest part of the defect", "neighbours_in_r²SCAN": "2 Si at 1.64 Å", "Bader_charge_in_r²SCAN_e": -2.21, "against": "the line of N on the same kind of site in the perfect crystal", "shift_eV": {"r²SCAN": -3.25, "HSE06": -3.27, "PBEsol": -3.11}, "shift_from_the_mean_line_of_all_its_sites_eV": {"r²SCAN": -3.56, "HSE06": -3.58, "PBEsol": -3.4}, "agreement_between_methods": "The three methods agree on the sign. They span 0.16 eV, or 5% of their mean size.", "parts_in_r²SCAN_eV": {"initial_state": -3.04, "screening": -0.21}, "alignment_and_images_included_in_r²SCAN_eV": -1.03, "reference_sites_in_r²SCAN": [{"share": 0.75, "neighbours": "3 Si at 1.73 to 1.74 Å", "Bader_charge_e": -2.31, "shift_from_the_mean_eV": 0.1}, {"is_this_atom's": true, "share": 0.25, "neighbours": "3 Si at 1.73 Å", "Bader_charge_e": -2.31, "shift_from_the_mean_eV": -0.3}]}, {"line": "Si 2p", "atom": "Si22", "which": "of the Si at and around the defect, the one with the largest initial-state shift, which is on or near a site of its own, 5.2 Å from the nearest part of the defect", "neighbours_in_r²SCAN": "4 N at 1.64 to 1.77 Å", "Bader_charge_in_r²SCAN_e": 3.07, "against": "the line of Si in the perfect crystal", "shift_eV": {"r²SCAN": -1.81, "HSE06": -1.81, "PBEsol": -1.75}, "agreement_between_methods": "The three methods agree on the sign. They span 0.06 eV, or 3% of their mean size.", "parts_in_r²SCAN_eV": {"initial_state": -1.77, "screening": -0.04}, "alignment_and_images_included_in_r²SCAN_eV": -0.97, "reference_sites_in_r²SCAN": [{"neighbours": "4 N at 1.73 to 1.74 Å", "Bader_charge_e": 3.08}]}], "structure_in_r²SCAN": {"shape": "One N lies between the sites, with 3 Si at 1.74 Å. Of the host's other atoms, these have drawn apart: Si–N from 1.73 to 2.68 Å, Si–N from 1.73 to 2.68 Å and Si–N from 1.73 to 2.67 Å.", "largest_force_eV_per_Å": 0.02, "nearest_and_most_shifted_atoms": {"columns": "atom, x, y and z (Å from the defect's middle), Bader charge (e), and initial-state shift (eV; N 1s and Si 2p) from its own site in the perfect crystal, or for one of the defect's own atoms from its reference", "rows": ["N1 0.000 0.000 0.000 -2.31 -2.59", "Si2 -1.406 -1.027 0.000 +3.07 -1.36", "Si3 1.593 -0.705 0.000 +3.07 -1.36", "Si4 -0.186 1.732 0.000 +3.07 -1.36", "N5 1.521 2.046 0.000 -2.31 -1.30", "N6 -2.533 0.294 0.000 -2.31 -1.31", "N7 1.012 -2.340 0.000 -2.31 -1.30", "N8 -1.041 2.101 1.482 -2.32 -1.36", "N9 -1.040 2.101 -1.483 -2.32 -1.36", "N10 2.340 -0.149 1.482 -2.32 -1.36", "N11 -1.299 -1.952 1.482 -2.32 -1.36", "N12 -1.299 -1.952 -1.483 -2.32 -1.36", "N13 2.340 -0.150 -1.482 -2.32 -1.36", "Si14 -2.517 1.190 -1.482 +3.08 -1.19", "Si15 -2.517 1.190 1.482 +3.08 -1.19", "Si16 2.290 1.584 -1.482 +3.08 -1.19", "N17 0.000 4.399 0.001 -2.21 -3.03", "N18 -3.810 -2.200 0.001 -2.21 -3.04", "N19 3.811 -2.200 0.001 -2.21 -3.03", "N20 -2.420 -4.643 0.003 -2.32 -1.37", "Si21 1.524 5.012 0.000 +3.07 -1.77", "Si22 -5.103 -1.186 0.000 +3.07 -1.77", "Si23 3.579 -3.826 0.000 +3.07 -1.77"]}, "primitive_cell_Å": ["0.0000 0.0000 -2.9061", "3.8027 -6.5865 0.0000", "-7.6055 0.0000 0.0000"], "supercell_matrix": [[0, 2, 1], [0, 1, -1], [-4, -1, 0]], "nearest_image_Å": 13.2}, "run_times": ["r²SCAN relaxation in VASP, with core levels and a triplet's single point (169 atoms): 556 s on 16 vCPUs (AMD EPYC).", "r²SCAN relaxation of the perfect cell in VASP, with core levels and Bader charges (168 atoms): 447 s on 16 vCPUs (AMD EPYC).", "r²SCAN single point in VASP, and its Bader charges in critic2, 2 runs (168 to 169 atoms): 254 to 265 s each on 16 vCPUs (AMD EPYC).", "r²SCAN single points without a core hole and with each, in VASP, from a semilocal warm-up, 3 runs (168 to 169 atoms): 382 to 1,511 s each on 16 vCPUs (AMD EPYC).", "HSE06 single point without a core hole, in VASP, from a semilocal warm-up, 2 runs (168 to 169 atoms): 684 to 760 s each on 16 vCPUs (AMD EPYC, Intel Xeon).", "HSE06 single point with a core hole, in VASP, from a semilocal warm-up, 6 runs (168 to 169 atoms): 500 to 1,166 s each on 16 vCPUs (AMD EPYC, Intel Xeon).", "PBEsol single points without a core hole and with each, in VASP, from a semilocal warm-up, 3 runs (168 to 169 atoms): 148 to 861 s each on 16 vCPUs (AMD EPYC, Intel Xeon).", "PBEsol single point without a core hole, in VASP, from a semilocal warm-up (168 atoms): 168 s on 16 vCPUs (AMD EPYC)."]}